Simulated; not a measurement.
{"formula": "CaAu4In", "space_group": "Cmmm", "property": "optical response and colour of a metal", "method": {"name": "r²SCAN", "program": "dft", "known_error": "In our tests on 21 metals, its reflectance near 633 nm missed the measured one by 4 percentage points in the median, but by 19 to 28 in copper, TiN and AuAl₂, and in an earlier test by 38 in VN."}, "notes": ["The spectrum is that of independent particles, without local fields or spin–orbit coupling. The free electrons' damping isn't calculated, but taken as 0.1 eV. The transitions between bands are smeared by 0.1 eV, and their lifetimes, which would smooth peaks and dips, are left out.", "A reflectance is a flat surface's at normal incidence, and the colour is that of its mirror reflection in daylight. They and ε are means over polarisations. The film is free-standing and has that mean ε, and the sunlight is AM1.5G. The sphere is far smaller than the wavelength, and a value for a range is a mean over photon energy.", "r²SCAN puts the filled d bands of Au too high, so any transitions from them begin too low, in a true metal by some tenths of an eV.", "The lowest plasmon is taken as the first energy at which ε₁ rises through zero with an ε₂ under 2, or under 5 if that zero is sharp. The strongest peak of energy loss can lie far higher. Over 8 eV ε₁ often grazes zero, so the plasmon can be many eV wide, and another zero could have counted. Its energy hasn't been tested against measurement."], "structure": {"cell": {"a": 5.182, "b": 8.927, "c": 5.159}, "sites": [["Ca", "2a", 0, 0, 0], ["Au", "4i", 0, 0.3358, 0], ["Au", "4j", 0, 0.1715, 0.5], ["In", "2c", 0.5, 0, 0.5]], "relaxed_in": "r²SCAN", "starting_structure": "a calculated one from the Alexandria database"}, "values": {"unscreened_plasma_energy_of_free_electrons_eV": 6.29, "least_unscreened_plasma_energy_over_polarisations_eV": 5.55, "polarisation_of_plasmon_and_onset": "along b", "lowest_plasmon_eV": 11.18, "interband_onset_eV": null, "reflectance_percent": {"450 nm": 65, "550 nm": 67, "633 nm": 70, "650 nm": 70}, "permittivity_at_633_nm": {"ε1": -13, "ε2": 16}, "interband_ε2": {"0.5 eV": 48, "0.75 eV": 48, "1 eV": 41, "1.25 eV": 27, "1.5 eV": 22, "2 eV": 15, "3 eV": 6.1, "5 eV": 4.5}, "plasmonic_quality_−ε1/ε2_at_633_nm": 0.8, "colour_CIELAB": {"L*": 86, "a*": 0, "b*": 2, "C*": 2}, "sunlight_absorbed_by_an_opaque_piece_percent": 28, "daylight_through_a_10_nm_film_percent": 27, "width_of_hyperbolic_range_eV": 0.0, "absorption_of_a_small_sphere_in_water_um2_per_um3": {"400 to 700 nm": 22, "700 to 1350 nm": 3.8}, "mean_interband_ε2_from_800_to_2500_nm": 37}, "ground_state": {"method": "r²SCAN", "program": "dft", "energy_above_hull_meV_per_atom": 68, "magnetic_order": "none"}, "notes_on_the_results": {"notes": ["The free electrons' plasma energy is 6.29 eV (5.6 along a, 6.7 along b and 6.6 along c). The plasmon is given for light polarised along b, where the crystal conducts best. That polarisation's ε₁ first rises through zero at 5.47 eV, but with an ε₂ of 4.3 that is too damped to count as a plasmon. With such a loss a zero counts only if its width is under a fifth of its energy, and this one's width is 5.05 eV. The lowest zero that is sharp, or has little loss, is the plasmon at 11.18 eV.", "Up to 8 eV, the mean ε₂ of the transitions between bands has a local peak of 6.9 at 4.0 eV. For light polarised along b, the ε₂ of the transitions between bands is already over 1 at 0.3 eV, the lowest energy that is looked at, so no onset is given. A clear window, in which it stays under 1 just above the plasmon, is looked for only where the plasmon lies under 5 eV.", "At 633 nm, depending on the polarisation, it reflects 64% along a, 72% along b and 72% along c, a contrast of 8 points.", "Between 0.5 and 5 eV, a small sphere of it in water absorbs with its most prominent peak at 3.33 eV, where its cross-section for each volume is 70 μm² per μm³ and ε is −2.8 + 4.3i for the polarisation that absorbs most. By 5 eV that cross-section has risen further, to 90. The sphere's plasmon needs ε₁ near −3.5 and a small ε₂.", "From 5.47 eV to 6.22 eV, ε₁ is negative for one polarisation and positive for another, and that is the widest of several such stretches. But to count as hyperbolic it has to be larger in size than ε₂ in both, and no such range is 0.05 eV wide. Within that stretch it comes nearest at 5.97 eV, where ε is 0.07 + 4.8i along a, 0.59 + 5.0i along b and −0.56 + 5.0i along c."]}, "run_times": {"this_property": ["r²SCAN single point with independent-particle optics (6 atoms, 576 k-points, 288-point k-mesh for the optics, 91 bands, k·p interpolation between the k-points): 93 s on 4 vCPUs (Intel Xeon)."]}}